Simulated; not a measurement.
{"formula": "C2H5NaO6P2Zn", "space_group": "P2_1/c", "property": "point defect", "of": {"defect": "Cl on O's site", "site": ["O", "4e", 0.3802, 0.5425, 0.0753]}, "method": {"name": "HSE06 supercell at one k-point, with the atoms held where r²SCAN+rVV10 left them after a search in PBEsol, and corrected for its size", "program": "VASP 6.6.1, with our DFT code for the band gap and the permittivities, and pydefect 0.10.1 for the correction"}, "notes": ["The remaining notes are on the crystal's structure and ground state.", "The gap in r²SCAN+rVV10 is typically 20 to 30% too narrow, by our tests."], "caution": "Some of these results are doubtful; see the notes after them.", "structure": {"cell": {"a": 5.235, "b": 16.1, "c": 9.866, "beta": 120.79}, "sites": [["Na", "4e", 0.2431, 0.1501, 0.3197], ["Zn", "4e", 0.4801, 0.6882, 0.3931], ["H", "4e", 0.0944, 0.5623, 0.5933], ["H", "4e", 0.2216, 0.6097, 0.7775], ["H", "4e", 0.2348, 0.5122, 0.9753], ["H", "4e", 0.2665, 0.1233, 0.675], ["H", "4e", 0.3825, 0.093, 0.869], ["C", "4e", 0.2525, 0.6078, 0.6759], ["C", "4e", 0.4265, 0.0842, 0.7727], ["P", "4e", 0.1563, 0.7082, 0.5811], ["P", "4e", 0.3345, 0.5231, 0.2192], ["O", "4e", 0.0152, 0.5382, 0.1723], ["O", "4e", 0.1478, 0.2355, 0.9459], ["O", "4e", 0.1476, 0.7005, 0.4231], ["O", "4e", 0.3802, 0.5425, 0.0753], ["O", "4e", 0.3987, 0.7309, 0.19], ["O", "4e", 0.4336, 0.0756, 0.1447]], "relaxed_in": "r²SCAN+rVV10", "starting_structure": "a measured one from the Crystallography Open Database"}, "values": {"host_band_gap_eV": 6.58, "stable_charges": [1, -1], "transition_levels": [{"charges": "+1/-1", "above_valence_band_eV": 4.03, "below_conduction_band_eV": 2.55}]}, "ground_state": {"method": "r²SCAN+rVV10", "program": "our DFT code", "energy_above_hull_meV_per_atom": 30, "magnetic_order": "none"}, "notes_on_the_results": {"notes": ["Charges from +1 to −1 were calculated, in a supercell of 136 atoms whose images lie 9.9 Å apart. There, at one mean-value k-point, away from Γ, VASP relaxed 14 defect structures with PBEsol, and then, with r²SCAN+rVV10, the best at each charge that the defect held. A relaxation stops, often at its first step in the second functional, once it is predicted to gain under 4 meV more in the first or 8 meV in the second, and that gain is counted. One that runs out of steps may have up to 50 meV left. The size correction (after Kumagai and Oba) uses a static permittivity of 4.7 to 5.1 by axis. Of three sites it is on the one that is lowest at a charge of +1, by 0.02 and 0.24 eV in PBEsol. Its other charges were started only there, and on another site its levels may differ. Of the six sites that O has, only three were calculated.", "VASP then ran HSE06 on three of the defect's structures and on the perfect cell, with the atoms held. Those are the states that were stable in r²SCAN or might become so, and the hybrid hasn't tested any other charge. The valence-band top is the perfect cell's highest level, moved by r²SCAN's step from its k-point to the true top, and the gap of 6.6 eV is HSE06's by our DFT code.", "As the Fermi level rises through the gap, the defect's charge goes from +1 to −1. (+1/−1) lies 4.03 eV above the valence-band top and 2.55 eV below the conduction-band bottom. It takes more than one electron at once (negative U), and there the charge 0 lies 0.38 eV higher.", "Counting from the valence-band top, the study from r²SCAN+rVV10's energies, in the same gap, has (+1/−1) at 3.91 eV.", "At a charge of +1, it has 1 H at 1.98 Å and 1 P at 2.10 Å, where O had 1 H at 1.01 Å and 1 P at 1.59 Å, and lies 0.5 Å off the site, and one H atom has moved 1.0 Å away from the defect's site. At a charge of −1, it has 4 H at 2.34 to 2.78 Å, 1 Zn at 2.48 Å and 1 Na at 2.60 Å, where O had 1 H at 1.01 Å and 1 Na at 2.42 Å, and lies 2.2 Å off the site, and 2 H atoms have moved 1.2 Å off their sites.", "At a charge of +1, HSE06 leaves a force of 0.8 eV/Å, net of any in the perfect cell, on an atom, so that state might gain up to some tenths of an eV by relaxing.", "At a charge of −1 it has moved so far that it is really an interstitial beside a vacancy. Only the nearest neighbours are listed, so longer bonds may be left out.", "HSE06 often makes so wide a gap too narrow, by a few tenths of an eV or, in the widest, by over 2 eV, so levels may lie further from one edge or both than is given, and one just inside the true gap may be missed."], "on_the_method": {"known_error": "Twenty donors' levels were 0.13 eV from measured ones on average, but the eight deeper than 0.1 eV were 0.3 off and the worst 1.2."}}, "run_times": {"this_property": ["Our DFT code, r²SCAN single point, 2 runs (68 atoms): 12 s (12 k-points) and 19 s (56 k-points) on 16 vCPUs (AMD EPYC).", "Our DFT code, r²SCAN single point with band energies, 4 runs (68 atoms): from 13 s (12 k-points, bands at 10 k-points) to 31 s (30 k-points, bands at 4 k-points) on 16 vCPUs, summing to 86 s.", "Our DFT code, HSE06 single point (68 atoms, 8 k-points): 3.2 min on 32 vCPUs (Intel Xeon).", "Our DFT code, r²SCAN DFPT Γ-point phonons, permittivity and Born charges with their ground state (68 atoms, 12 k-points, further k-points of its own for the field's response): 5.5 min on 16 vCPUs (Intel Xeon).", "pydefect, finite-size charge corrections, 15 runs: 2 to 4 s each on 4 vCPUs (AMD EPYC), summing to 41 s.", "Its runs, timed or not, include those on the perfect crystal, and the semilocal search for the defect's structures."]}}